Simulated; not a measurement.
{"formula": "Li2SO4·H2O", "space_group": "P2_1", "property": "the gap in a hybrid made for molecules, with unscreened exchange at long range", "method": {"name": "a long-range corrected hybrid, starting from the crystal as relaxed in r²SCAN", "program": "dft", "settings": {"hybrid": "CAM-B3LYP"}, "run_in": "CAM-B3LYP", "as_run": ["The DFT code calculated the crystal as relaxed in r²SCAN, with no atom moved, in CAM-B3LYP, which has 19% exact exchange at short range and 65% at long range, with parameters fitted to molecules."], "in_general": "CAM-B3LYP (Yanai et al., 2004) and LC-ωPBE (Vydrov and Scuseria, 2006) lack a crystal's screening. Spin–orbit coupling and zero-point motion are left out. Allowing for those, in our tests CAM-B3LYP's gaps were 1 to 3 eV too wide in semiconductors and main-group oxides, and LC-ωPBE's 4 to 5, reaching 5 and 7 with partly filled d shells. CAM-B3LYP was within about 1 eV in alkali halides and alkaline-earth fluorides. The DFT code gives the levels and the moments. Our own scripts find the band edges, taking levels between the k-mesh's points from a like hybrid of shorter range."}, "notes": ["The DFT code calculated the crystal as relaxed in r²SCAN, with no atom moved, in CAM-B3LYP, which has 19% exact exchange at short range and 65% at long range, with parameters fitted to molecules."], "values": {"band_gap_by_CAM-B3LYP_in_eV": 10.85}, "structure": {"cell": {"a": 5.457, "b": 4.82, "c": 8.134, "beta": 107.05}, "sites": [["Li", "2a", 0.0593, 0, 0.3953], ["Li", "2a", 0.1959, 0.5099, 0.0068], ["H", "2a", 0.4719, 0.8927, 0.3149], ["H", "2a", 0.4931, 0.6348, 0.5485], ["S", "2a", 0.209, 0.0122, 0.7919], ["O", "2a", 0.0645, 0.124, 0.621], ["O", "2a", 0.1028, 0.1331, 0.9244], ["O", "2a", 0.1764, 0.7065, 0.79], ["O", "2a", 0.4138, 0.9645, 0.4088], ["O", "2a", 0.4811, 0.0869, 0.8287]], "relaxed_in": "r²SCAN", "starting_structure": "a measured one from the Crystallography Open Database"}, "notes_on_the_results": {"notes": ["Band gap (CAM-B3LYP): 10.85 eV, direct, at Γ. r²SCAN's own gap is 6.48 eV, and direct."]}, "run_times": {"this_calculation": ["CAM-B3LYP single point (20 atoms, 24 k-points): 22 s on 16 vCPUs (AMD EPYC).", "The DFT code, double-range-separated hybrid single point with band energies (20 atoms, 24 k-points, bands at 4 k-points): 47 s on 16 vCPUs (Intel Xeon).", "Together these used 18 vCPU-minutes."]}}